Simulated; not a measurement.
{"formula": "NiIrSb", "space_group": "P4/nmm", "property": "Mössbauer parameters", "of": {"nucleus": "193Ir"}, "method": {"name": "r²SCAN", "program": "dft", "known_error": "These runs use's own PAW data, which differ from the ground state's."}, "notes": ["Spin–orbit coupling is left out, which can move the gradients at and beside Ir and Sb. In our tests it moved some heavy elements' by next to nothing, and Bi's in Bi₂Se₃ by over half."], "structure": {"origin_choice": 2, "cell": {"a": 3.801, "c": 6.417}, "sites": [["Ni", "2a", 0.75, 0.25, 0], ["Ir", "2c", 0.25, 0.25, 0.3446], ["Sb", "2c", 0.25, 0.25, 0.7426]], "relaxed_in": "r²SCAN", "starting_structure": "a guess, made by putting other elements into a known structure and scaling its cell"}, "values": {"sites": {"Ir": {"isomer_shift_mm_per_s": -2.01, "quadrupole_splitting_mm_per_s": -1.09, "Vzz_1e21_V_per_m2": -7.1, "asymmetry": 0, "Vzz_axis": "along c (towards a neighbouring Sb)"}}}, "ground_state": {"method": "r²SCAN", "program": "dft", "energy_above_hull_meV_per_atom": 258, "magnetic_order": "none"}, "notes_on_the_results": {"notes": ["The parameters are for atoms at rest. Velocities are for the γ ray of 73 keV. The splitting has the sign of eQVzz, for the ground level's tabulated quadrupole moment Q of +751 mb (Stone, IAEA, INDC(NDS)-0833, 2021).", "By Löwdin's projections in the DFT code, Ir's d orbitals hold 8.34 electrons, and dxy + dx²−y² − (dxz + dyz)/2 − dz² is +0.07, with z along the axis of Vzz. These counts move charge from anions to cations, so they compare only between sites with like neighbours, and to about 0.03 electron. A positive imbalance makes Vzz more positive, but uneven p orbitals, which aren't counted, often outweigh it.", "The isomer shift is against Ir metal, from the density at the nucleus by a straight line that is fitted to the measured shifts of 7 sites. So few sites make the known error itself unsure, and five of them are complex ions, which we calculated in salts of our own choice."]}, "run_times": {"this_property": ["r²SCAN single point with electric field gradients (6 atoms, 4,050 k-points): 50 s on 4 vCPUs (Intel Xeon).", "r²SCAN single point with electric field gradients on a coarser k-mesh as a check (6 atoms, 1,960 k-points): 20 s on 4 vCPUs (Intel Xeon).", "r²SCAN single point (6 atoms, 968 k-points): 18 s on 4 vCPUs (AMD EPYC).", "Together these used 5.9 vCPU-minutes."]}}